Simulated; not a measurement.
{"formula": "SrBiCuTe3", "space_group": "P2_1/m", "property": "relaxed structure and formation energy", "method": {"name": "r²SCAN+rVV10", "program": "dft", "known_error": "On compounds with a large volume per atom in our tests, it missed measured formation enthalpies by 0.06 eV per atom and volumes by 1.7% on average. Its competing phases and elements may have used one too. Put on one zero, their energies agreed within 0.13 meV per atom in nine of ten, but about one magnetic run in fifty ended in another state."}, "notes": ["A learned potential took the relaxation's first steps, and DFT finished it. No distortion of lower symmetry was looked for, except any that an order of spins or orbitals brings, so the crystal may be unstable against one.", "The values with spin–orbit coupling rest on a further run, with no atom moved. All the others leave it out. In our tests on four compounds of Pb, formation energies lay 0.12 eV per atom below measured enthalpies on average without the coupling, and 0.03 below with it.", "The hull is built from a list of measured and predicted phases of these elements, in the same method. Most of those were relaxed by a learned potential and then loosely by DFT, which in a few left the potential's cell as it was.", "In our tests the cohesive energies of 22 transition metals missed by 0.4 eV per atom on average, and a compound carries its elements' errors in proportion.", "Without spin–orbit coupling, which lowers free atoms of Tl, Pb, Bi and Po, the cohesive energy is too high.", "A label such as Te1 counts that element's sites, in the structure's order.", "Our list of phases has no other structure of this formula, so none was compared.", "Its two gaps alone don't show whether spin–orbit coupling has inverted the bands.", "r²SCAN+rVV10 puts Cu's and Ag's filled d levels too high, so such a compound's gap is typically 0.6 to 1.1 eV too narrow, and can close.", "With spin–orbit coupling a gap in r²SCAN+rVV10 is usually too narrow, unless the bands are inverted, so it needn't be nearer the real one than the gap without."], "structure": {"cell": {"a": 9.315, "b": 4.356, "c": 9.525, "beta": 102.33}, "sites": [["Sr", "2e", 0.1707, 0.25, 0.2459], ["Bi", "2e", 0.6636, 0.25, 0.1532], ["Cu", "2e", 0.0657, 0.25, 0.5653], ["Te", "2e", 0.1057, 0.25, 0.8684], ["Te", "2e", 0.5696, 0.25, 0.8191], ["Te", "2e", 0.7808, 0.25, 0.4834]], "relaxed_in": "r²SCAN+rVV10", "before_relaxation": {"source": "a calculated one from the Alexandria database", "space_group": "P2_1/m", "cell": {"a": 9.427, "b": 4.405, "c": 9.616, "beta": 101.53}, "sites": [["Sr", "2e", 0.1653, 0.25, 0.2461], ["Bi", "2e", 0.6619, 0.25, 0.1541], ["Cu", "2e", 0.0655, 0.25, 0.5659], ["Te", "2e", 0.1083, 0.25, 0.8695], ["Te", "2e", 0.5735, 0.25, 0.8236], ["Te", "2e", 0.7818, 0.25, 0.4851]]}}, "values": {"formation_energy_eV_per_atom": -0.755, "energy_above_hull_meV_per_atom": 53, "cohesive_energy_eV_per_atom": 3.44, "band_gap_eV": 0.78, "gap_is_direct": false, "least_direct_gap_eV": 0.82, "density_g_per_cm3": 6.53, "volume_Å3_per_atom": 31.47, "magnetic_order": "none", "formation_energy_with_spin_orbit_eV_per_atom": -0.709, "band_gap_with_spin_orbit_eV": 0.11, "least_direct_gap_with_spin_orbit_eV": 0.15, "dimensions_of_bonding": 3, "is_polar": false, "nearest_neighbours_Å": {"Cu–Te": 2.6, "Bi–Te": 3.1, "Sr–Te": 3.33}, "neighbours": {"Sr": "7 Te at 3.33 to 3.52 Å and 1 Cu at 3.39 Å", "Bi": "6 Te (3 at 3.10, 1 at 3.12 and 2 at 3.13 Å) [BiTe₆ octahedron]", "Cu": "4 Te (1 at 2.60, 2 at 2.70 and 1 at 2.83 Å) and 2 Cu at 2.67 Å [CuTe₄ tetrahedron, angles 102 to 120°]", "Te1": "1 Cu at 2.83 Å, 2 Bi at 3.10 Å and 3 Sr (2 at 3.37 and 1 at 3.52 Å)", "Te2": "3 Bi (1 at 3.12 and 2 at 3.13 Å) and 2 Sr at 3.41 Å", "Te3": "3 Cu (1 at 2.60 and 2 at 2.70 Å), 1 Bi at 3.10 Å and 2 Sr at 3.33 Å"}, "shortest_distances_of_other_pairs_Å": {"Bi–Cu": 3.92}, "lowest_mixture_of_other_formulas": [{"formula": "Bi2Te3", "space_group": "R-3m", "share_of_atoms": 0.417, "formation_energy_eV_per_atom": -0.268, "structure_is_from": "the Materials Project"}, {"formula": "SrTe", "space_group": "Fm-3m", "share_of_atoms": 0.333, "formation_energy_eV_per_atom": -2.04, "structure_is_from": "the Materials Project"}, {"formula": "Cu7Te4", "space_group": "P-3m1", "share_of_atoms": 0.229, "formation_energy_eV_per_atom": -0.071, "structure_is_from": "OQMD"}, {"formula": "Cu", "share_of_atoms": 0.021}], "energy_above_that_mixture_meV_per_atom": 53}, "notes_on_the_results": {"notes": ["Through its 7 Te, Sr shares faces with 2 Sr, edges with 2 Sr, 4 Bi and 3 Cu, and corners with 6 Bi and 3 Cu. Through its 6 Te, Bi shares edges with 4 Sr, 4 Bi and 2 Cu, and corners with 6 Sr and 1 Cu. Through its 4 Te, Cu shares edges with 3 Sr, 2 Bi and 2 Cu, and corners with 3 Sr, 1 Bi and 2 Cu (Cu–Te–Cu 108°).", "The formation energy is relative to fcc Sr (ferromagnetic in r²SCAN+rVV10, unlike the real metal; the moments lower that metal by about 8 meV per Sr atom), rhombohedral Bi, fcc Cu and trigonal Te.", "No moments survive from a start with parallel spins.", "The band gap is indirect, from the zone-boundary point k = (0, 0, 0.5) to the zone-boundary point k = (0.5, 0, 0). The least direct gap lies at the zone-boundary point k = (0.5, 0, 0). Here k is in the reciprocal axes of the conventional cell."]}, "run_times": {"relaxation_and_ground_state": ["The learned potential PET-MAD, first guess at the structure, which DFT may not use (12 atoms): 11 s on 4 vCPUs (Intel Xeon).", "r²SCAN+rVV10 single point, 2 runs (12 atoms): 13 s (36 k-points) and 22 s (24 k-points, spin-polarised) on 4 vCPUs (AMD EPYC).", "r²SCAN+rVV10 single point, 2 runs (12 atoms): 10 s (128 k-points) and 11 s (100 k-points) on 16 vCPUs (AMD EPYC).", "r²SCAN+rVV10 relaxation (12 atoms, 48 k-points, 6 steps): 16 s on 16 vCPUs (AMD EPYC).", "r²SCAN+rVV10 single point with band energies, 2 runs (12 atoms, 72 k-points): 10 s (bands at 28 k-points) and 19 s (bands at 125 k-points) on 16 vCPUs (AMD EPYC).", "r²SCAN+rVV10+SOC single point with band energies, 2 runs (12 atoms, 36 k-points): 19 s (bands at 13 k-points) and 24 s (with a search for the band edges over many further k-points) on 16 vCPUs (AMD EPYC).", "Together these used 32 vCPU-minutes."]}}